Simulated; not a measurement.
{"formula": "Y3SnSe6", "space_group": "Cmc2_1", "property": "relaxed structure and formation energy", "method": {"name": "r²SCAN+rVV10", "program": "dft"}, "notes": ["The values with spin–orbit coupling rest on a further run, with no atom moved. All the others leave it out.", "The hull is built from a list of measured and predicted phases of these elements, in the same method. Most of those were relaxed by a learned potential and then loosely by DFT, which in a few left the potential's cell as it was.", "In our tests the cohesive energies of 22 transition metals missed by 0.4 eV per atom on average, and a compound carries its elements' errors in proportion.", "A label such as Y1 counts that element's sites, in the structure's order.", "The formation energy is relative to hcp Y (ferromagnetic in r²SCAN+rVV10, unlike the real metal; the moments lower that metal by about 40 meV per Y atom), grey Sn and trigonal Se.", "Our list of phases has no other structure of this formula, so none was compared."], "caution": "Some of these results are doubtful; see the notes after them.", "structure": {"cell": {"a": 11.07, "b": 13.79, "c": 6.94}, "sites": [["Y", "4a", 0, 0.094, 0], ["Y", "8b", 0.1859, 0.3981, 0.1097], ["Sn", "4a", 0, 0.3271, 0.6192], ["Se", "4a", 0, 0.2675, 0.2523], ["Se", "4a", 0, 0.492, 0.8749], ["Se", "8b", 0.1657, 0.0348, 0.2998], ["Se", "8b", 0.1673, 0.2351, 0.8213]], "relaxed_in": "r²SCAN+rVV10", "before_relaxation": {"source": "a calculated one from the Alexandria database", "space_group": "Cmc2_1", "cell": {"a": 11.216, "b": 14.049, "c": 7.027}, "sites": [["Y", "4a", 0, 0.0941, 0], ["Y", "8b", 0.1861, 0.4024, 0.092], ["Sn", "4a", 0, 0.2998, 0.6236], ["Se", "4a", 0, 0.2784, 0.2278], ["Se", "4a", 0, 0.4724, 0.8077], ["Se", "8b", 0.1627, 0.0337, 0.2938], ["Se", "8b", 0.1778, 0.2268, 0.834]]}}, "values": {"formation_energy_eV_per_atom": -1.688, "energy_above_hull_meV_per_atom": 70, "cohesive_energy_eV_per_atom": 4.96, "band_gap_eV": 0.0, "states_at_fermi_level_per_eV_per_atom": 0.16, "unenhanced_sommerfeld_coefficient_mJ_per_K2_per_mol_of_atoms": 0.37, "density_g_per_cm3": 5.39, "volume_Å3_per_atom": 26.49, "magnetic_order": "none", "formation_energy_with_spin_orbit_eV_per_atom": -1.686, "band_gap_with_spin_orbit_eV": 0.0, "states_at_fermi_level_with_spin_orbit_per_eV_per_atom": 0.15, "dimensions_of_bonding": 3, "is_polar": true, "nearest_neighbours_Å": {"Sn–Se": 2.65, "Y–Se": 2.83}, "neighbours": {"Y1 and Y2": "7 Se at 2.83 to 3.15 Å", "Sn": "5 Se at 2.65 to 3.02 Å", "Se1 and Se4": "1 Sn at 2.65 to 2.68 Å and 3 Y at 2.86 to 3.02 Å", "Se2": "2 Sn at 2.88 and 3.02 Å and 4 Y (2 at 2.93 and 2 at 3.15 Å)", "Se3": "4 Y at 2.83 to 2.91 Å"}, "lowest_mixture_of_other_formulas": [{"formula": "Y2Se3", "space_group": "Fddd", "share_of_atoms": 0.75, "formation_energy_eV_per_atom": -2.192, "structure_is_from": "the Materials Project"}, {"formula": "SnSe2", "space_group": "P-3m1", "share_of_atoms": 0.15, "formation_energy_eV_per_atom": -0.443, "structure_is_from": "the Materials Project"}, {"formula": "SnSe", "space_group": "Pnma", "share_of_atoms": 0.1, "formation_energy_eV_per_atom": -0.478, "structure_is_from": "the Materials Project"}], "energy_above_that_mixture_meV_per_atom": 70}, "notes_on_the_results": {"notes": ["DFT reaches this structure both by itself and after a learned potential has taken the relaxation's first steps. No distortion of lower symmetry was looked for, except any that an order of spins or orbitals brings, so the crystal may be unstable against one.", "The states at the Fermi level are averaged over about 0.1 eV. Its bands overlap so little that this average may be what gives it most of them, so they and the Sommerfeld coefficient are only rough.", "The crystal's relaxation moved far from the starting structure.", "Through its 7 Se, Y1 shares edges with 8 Y and 1 Sn, and corners with 2 Y and 1 Sn. Through its 7 Se, Y2 shares a face with 1 Y, edges with 5 Y and 3 Sn, and corners with 5 Y and 1 Sn. Through its 5 Se, Sn shares edges with 7 Y, and corners with 3 Y and 2 Sn (Sn–Se–Sn 176°).", "No lower state came from starting with parallel or opposed spins.", "It has no gap, as the valence and conduction bands overlap, by at least 0.09 eV.", "With spin–orbit coupling it has no gap, as the valence and conduction bands overlap by at least 0.08 eV. Without it there is none, as they overlap by at least 0.09 eV. The two overlaps come from different k-points, so a change in them needn't all be the coupling's.", "Its bands, in r²SCAN+rVV10, touch or overlap only slightly, and that functional can close a real gap."], "on_the_method": {"known_error": "On compounds with a large volume per atom in our tests, it missed measured formation enthalpies by 0.06 eV per atom and volumes by 1.7% on average. Its competing phases and elements may have used any of our builds. Put on one zero, their energies agreed within 0.13 meV per atom in nine of ten, but about one magnetic run in fifty ended in another state."}}, "run_times": {"relaxation_and_ground_state": ["The learned potential PET-MAD, first guess at the structure, which DFT may not use (20 atoms): 17 s on 4 vCPUs (AMD EPYC).", "r²SCAN+rVV10 single point, 2 runs (20 atoms, 16 k-points, spin-polarised): 23 to 32 s each on 4 vCPUs (AMD EPYC).", "r²SCAN+rVV10 single point, 12 runs: from 6 s (20 atoms, 75 k-points, light settings) to 51 s (40 atoms, 36 k-points, spin-polarised, light settings) on 16 vCPUs, summing to 4.8 min.", "r²SCAN+rVV10 relaxation, 3 runs (20 atoms): from 10 s (32 k-points, 5 steps) to 37 s (90 k-points, 10 steps) on 16 vCPUs (AMD EPYC), summing to 68 s.", "r²SCAN+rVV10 single point with band energies, 2 runs (20 atoms, 90 k-points): 12 s (bands at 21 k-points) and 25 s (bands at 86 k-points) on 16 vCPUs (AMD EPYC).", "r²SCAN+rVV10 single point with density of states (20 atoms, 54 k-points, 432-point k-mesh for the density of states): 29 s on 16 vCPUs (AMD EPYC).", "r²SCAN+rVV10+SOC single point with density of states (20 atoms, 54 k-points, 432-point k-mesh for the density of states): 70 s on 16 vCPUs (AMD EPYC).", "r²SCAN+rVV10+SOC single point with band energies (20 atoms, 54 k-points, bands at 10 k-points): 83 s on 16 vCPUs (Intel Xeon).", "Together these used 2.6 vCPU-hours."]}}